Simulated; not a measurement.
{"formula": "CdS", "space_group": "F-43m", "property": "pair of antisites", "of": {"defect": "Cd and S on each other's sites", "charge": 0}, "method": {"name": "r²SCAN supercell, relaxed in a fixed cell", "program": "dft", "known_error": "It wasn't checked against measurement; in seven tests a larger cell changed it by up to 0.34 eV, and may change it by more where the two atoms aren't neighbours or leave their sites."}, "notes": ["Two nearby atoms of unlike elements, from among Cd and S, were exchanged in a supercell of 64 atoms that repeats every 11.8 Å, and all atoms were relaxed in the fixed cell.", "Only the neutral defect was calculated, though in a crystal with a gap a charged one may cost less.", "The remaining notes are on the crystal's structure and ground state.", "The gap in r²SCAN is typically 20 to 30% too narrow, by our tests."], "caution": "Some of these results are doubtful; see the notes after them.", "values": {"energy_to_exchange_two_nearby_atoms_eV": 6.15}, "structure": {"cell": {"a": 5.878}, "sites": [["Cd", "4a", 0, 0, 0], ["S", "4c", 0.25, 0.25, 0.25]], "relaxed_in": "r²SCAN", "starting_structure": "a measured one from the Crystallography Open Database"}, "ground_state": {"method": "r²SCAN", "program": "dft", "energy_above_hull_meV_per_atom": 0, "magnetic_order": "none"}, "notes_on_the_results": {"notes": ["The pair is Cd–S (2.55 Å), whose exchange takes 6.15 eV.", "The mean distance to the atoms that were nearest to each site goes from 2.55 to 2.68 Å with S on Cd's site and from 2.55 to 2.84 Å with Cd on S's site. The distances that shorten by 0.4 Å or more, to under 3.6 Å, are 3 Cd–S from 4.16 to 3.56 Å. Besides, 1 S and 1 Cd move by 0.8 to 0.9 Å.", "The exchanged atoms' moments: S +0.7 μB, against +0.0 on its own site. Each is counted in a sphere whose size follows the atom's shortest bond, so part of a change can come from that. It has a moment of 2.00 μB. The crystal's gap in r²SCAN is 1.54 eV, and the swap leaves 1.0 electrons in it, about 0.3 eV above the valence band, and 2.0 electrons in it, about 1.1 eV above the valence band.", "A learned potential (PET-OMat) gave DFT its first guess, and found no other low minimum by pushing the atoms around this pair, leaving aside any in which it goes back. The relaxation kept any symmetry that the pair has, which may be all that stops its atoms from going back."]}, "run_times": {"this_property": ["The learned potential PET-OMat, relaxations of a supercell with an antisite pair (64 atoms, 1 defect position): 61 s on 16 vCPUs (AMD EPYC).", "r²SCAN relaxation in a fixed cell, 3 runs (64 atoms, 4 k-points): from 50 s (4 steps) to 4.3 min (spin-polarised, 5 steps) on 16 vCPUs (AMD EPYC), summing to 8.6 min.", "r²SCAN single point, 2 runs (64 atoms, spin-polarised): 43 s (4 k-points) and 2.9 min (3×3×3 k-mesh) on 16 vCPUs (AMD EPYC).", "r²SCAN single point, 2 runs (2 atoms): 1 s (128 k-points) and 2 s (864 k-points) on 4 vCPUs (AMD EPYC).", "Together these used 3.5 vCPU-hours.", "Its runs, timed or not, include those on the perfect crystal."]}}